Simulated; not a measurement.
{"formula": "Sc3Cu2Zn7", "space_group": "R-3m", "property": "electric field gradients and quadrupole couplings", "method": {"name": "r²SCAN", "program": "dft", "known_error": "In our tests on 74 crystals, 83 quadrupole couplings of various elements lay typically 10% from the measured ones, and within 25% four times in five, though small ones can be far off."}, "notes": ["The gradients are for atoms at rest. Vzz is the tensor's principal value of largest size. A coupling is the size of eQVzz/h, for the isotope's tabulated quadrupole moment Q (Stone, IAEA, INDC(NDS)-0833, 2021). A site's number counts its element's sites in the structure's order."], "caution": "Some of these results are doubtful; see the notes after them.", "structure": {"cell": {"a": 5.131, "c": 24.672}, "sites": [["Sc", "3a", 0, 0, 0], ["Sc", "6c", 0, 0, 0.1421], ["Cu", "6c", 0, 0, 0.3343], ["Zn", "3b", 0, 0, 0.5], ["Zn", "18h", 0.1642, 0.8358, 0.2517]], "relaxed_in": "r²SCAN", "starting_structure": "a calculated one from the Alexandria database"}, "values": {"sites": {"Sc1": {"Vzz_1e21_V_per_m2": 1.19, "asymmetry": 0.0, "isotope": "45Sc", "quadrupole_coupling_size_MHz": 6.35, "highest_NQR_line_MHz": 1.36}, "Sc2": {"Vzz_1e21_V_per_m2": 0.17, "asymmetry": 0.0, "isotope": "45Sc", "quadrupole_coupling_size_MHz": 0.923, "highest_NQR_line_MHz": 0.198}, "Cu": {"Vzz_1e21_V_per_m2": -1.44, "asymmetry": 0.0, "Vzz_axis": "along c", "isotope": "63Cu", "quadrupole_coupling_size_MHz": 7.67, "highest_NQR_line_MHz": 3.84}, "Zn1": {"Vzz_1e21_V_per_m2": 2.46, "asymmetry": 0.0, "isotope": "67Zn", "quadrupole_coupling_size_MHz": 7.26, "highest_NQR_line_MHz": 2.18}, "Zn2": {"Vzz_1e21_V_per_m2": -1.46, "asymmetry": 0.63, "isotope": "67Zn", "quadrupole_coupling_size_MHz": 4.29, "highest_NQR_line_MHz": 1.21}}}, "ground_state": {"method": "r²SCAN", "program": "dft", "energy_above_hull_meV_per_atom": 24, "magnetic_order": "none"}, "notes_on_the_results": {"notes": ["At Cu, a coarser mesh of k-points changes the gradient by 12%.", "By Löwdin's projections, Cu's d orbitals hold 9.79 electrons, and dxy + dx²−y² − (dxz + dyz)/2 − dz² is 0.00, with z along the axis of Vzz. These counts move charge from anions to cations, so they compare only between sites with like neighbours, and to about 0.03 electron. A positive imbalance makes Vzz more positive, but uneven p orbitals, which aren't counted, often outweigh it.", "At Sc1, Sc2, Zn1 and Zn2, a coarser mesh of k-points may change the gradient by up to a quarter, or by 0.04 × 10²¹ V/m² where it is small."]}, "run_times": {"this_property": ["r²SCAN single point with electric field gradients (12 atoms, 1,323 k-points): 13 s on 16 vCPUs (AMD EPYC).", "r²SCAN single point with electric field gradients (12 atoms, 500 k-points): 25 s on 4 vCPUs (AMD EPYC).", "r²SCAN single point (12 atoms, 500 k-points): 30 s on 4 vCPUs (AMD EPYC).", "Together these used 7.1 vCPU-minutes."]}}